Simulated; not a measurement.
{"formula": "BaYCo2O5", "space_group": "P1", "property": "relaxed structure and formation energy", "method": {"name": "r²SCAN+U (U = 2.3 eV on Co)", "program": "dft", "known_error": "On oxides and halides with a U in our tests, it missed measured formation enthalpies by 0.03 eV per atom and volumes by 1% on average."}, "notes": ["A learned potential took the relaxation's first steps, and DFT finished it. No distortion of lower symmetry was looked for, except any that an order of spins or orbitals brings, so the crystal may be unstable against one.", "The hull is built from a list of measured and predicted phases of these elements, in the same method. Most of those were relaxed by a learned potential and then loosely by DFT, which in a few left the potential's cell as it was.", "The energies of the metals with a U, and of O₂, F₂ and Cl₂, each have a shift that is fitted to measured formation enthalpies.", "The states at the Fermi level are averaged over about 0.1 eV.", "A label such as Ba1 counts that element's sites, in the structure's order.", "A real form can lie above another if it is made at high pressure or temperature. DFT can also misrank two forms, as r²SCAN puts rutile above anatase, and hcp Co above bcc.", "r²SCAN+U can choose the wrong magnetic order, or give one to a crystal that really has none.", "With a U, an order of the d orbitals can distort a crystal far more than it really does."], "caution": "Some of these results are doubtful; see the notes after them.", "structure": {"cell": {"a": 3.903, "b": 7.496, "c": 7.796, "alpha": 89.95, "beta": 89.97, "gamma": 89.89}, "sites": [["Ba", "1a", 0, 0, 0], ["Ba", "1a", 0.0002, 0.0073, 0.4812], ["Y", "1a", 0.9968, 0.509, 0.4912], ["Y", "1a", 0.9981, 0.5087, 0.9909], ["Co", "1a", 0.4921, 0.7408, 0.7401], ["Co", "1a", 0.4979, 0.2564, 0.7413], ["Co", "1a", 0.5003, 0.2772, 0.2392], ["Co", "1a", 0.5017, 0.7428, 0.242], ["O", "1a", 0.496, 0.0104, 0.2414], ["O", "1a", 0.4975, 0.6983, 0.4925], ["O", "1a", 0.4979, 0.3242, 0.497], ["O", "1a", 0.4979, 0.7012, 0.9889], ["O", "1a", 0.4987, 0.327, 0.986], ["O", "1a", 0.5043, 0.0184, 0.7421], ["O", "1a", 0.9965, 0.3211, 0.241], ["O", "1a", 0.9985, 0.3238, 0.7412], ["O", "1a", 0.9979, 0.6949, 0.2409], ["O", "1a", 0.9993, 0.7011, 0.7403]], "relaxed_in": "r²SCAN+U (U = 2.3 eV on Co)", "before_relaxation": {"source": "a measured one from the Crystallography Open Database", "space_group": "Pmma", "cell": {"a": 7.823, "b": 3.875, "c": 7.437}, "sites": [["Ba", "2a", 0, 0, 0], ["Y", "2c", 0, 0, 0.5], ["Co", "2f", 0.25, 0.5, 0.245], ["Co", "2f", 0.25, 0.5, 0.729], ["O", "2e", 0.25, 0, 0.317], ["O", "2e", 0.25, 0, 0.693], ["O", "2f", 0.25, 0.5, 0.006], ["O", "4j", 0.0153, 0.5, 0.3105]]}}, "values": {"formation_energy_eV_per_atom": -2.384, "energy_above_hull_meV_per_atom": 33, "band_gap_eV": 0.0, "states_at_fermi_level_per_eV_per_atom": 0.07, "unenhanced_sommerfeld_coefficient_mJ_per_K2_per_mol_of_atoms": 0.15, "density_g_per_cm3": 6.17, "volume_Å3_per_atom": 12.67, "magnetic_order": "ferrimagnetic", "kind_of_order_is_decided_in_this_method": true, "net_moment_μB_per_formula_unit": 0.61, "dimensions_of_bonding": 3, "is_polar": true, "nearest_neighbours_Å": {"Co–O": 1.78, "Y–O": 2.38, "Ba–O": 2.69}, "neighbours": {"Ba1 and Ba2": "12 O at 2.69 to 3.16 Å [BaO₁₂ cuboctahedron]", "Y1 and Y2": "8 O at 2.38 to 2.43 Å [YO₈ cube]", "Co1, Co3 and Co4": "5 O at 1.95 to 2.08 Å [CoO₅ square pyramid]", "Co2": "5 O at 1.78 to 2.02 Å [CoO₅ square pyramid]", "O1": "2 Co at 2.00 and 2.01 Å (179° apart) and 4 Ba at 2.69 to 2.72 Å", "O2, O3, O4, O5, O7, O8, O9 and O10": "2 Co at 1.95 to 2.04 Å (151 to 163° apart), 2 Y at 2.38 to 2.43 Å and 2 Ba at 2.96 to 3.16 Å", "O6": "2 Co at 1.78 and 2.08 Å (178° apart) and 4 Ba at 2.79 to 2.83 Å"}, "shortest_distances_of_other_pairs_Å": {"Y–Co": 3.25, "Ba–Co": 3.33, "Co–Co": 3.49, "Ba–Y": 3.68, "Ba–Ba": 3.75, "Y–Y": 3.9}, "lowest_mixture_of_other_formulas": [{"formula": "Ba5Y8Co4O21", "space_group": "I4/m", "share_of_atoms": 0.444, "formation_energy_eV_per_atom": -3.14, "structure_is_by_analogy": true}, {"formula": "Co3O4", "space_group": "Fd-3m", "share_of_atoms": 0.266, "formation_energy_eV_per_atom": -1.309, "structure_is_from": "the Materials Project"}, {"formula": "Ba6Y2Co4O15", "space_group": "P2/c", "share_of_atoms": 0.237, "formation_energy_eV_per_atom": -2.565, "structure_is_from": "the Materials Project"}, {"formula": "CoO", "space_group": "P6_3mc", "share_of_atoms": 0.053, "formation_energy_eV_per_atom": -1.233, "structure_is_from": "the Materials Project"}], "energy_above_that_mixture_meV_per_atom": 33}, "measured": ["Measured at an unlisted temperature, in space group Pmma: a = 7.823 Å, b = 3.875 Å and c = 7.437 Å (Vogt et al., Physical Review Letters 84, 2969, 2000; COD 1528963). The relaxed volume is 1.2% larger. The relaxed crystal is less symmetric than the measured one: its cell's shape differs by strains of up to 0.7%, and its atoms are displaced by up to 0.16 Å.", "Measured on BaYCo2O5 (P4/mmm): formation enthalpy -2044 kJ/mol, or -2.354 eV per atom (with 5.018 oxygen atoms per formula unit, at 298 K, by solution calorimetry).", "Measured on BaYCo2O5 (P4/mmm): formation enthalpy -2044 kJ/mol (with 5.018 oxygen atoms per formula unit, at 298 K, by solution calorimetry).", "Measured on BaYCo2O5 (P4/mmm): volume 12.61 Å³/atom (diffraction)."], "notes_on_the_results": {"notes": ["The crystal's structure is within 0.1 Å of space group Pm.", "The crystal's relaxation began in space group Pmma with 18 atoms in the primitive cell, and didn't keep that symmetry.", "The formation energy is relative to bcc Ba, hcp Y (ferromagnetic in r²SCAN+U, unlike the real metal; the moments lower it by about 40 meV per atom), Co's fitted energy and O₂'s fitted energy.", "Another structure of this formula, one from the Materials Project in space group Pmc2_1, lies 6 meV per atom below the crystal. That structure has a formation energy of −2.389 eV per atom and 12.7 Å³ per atom, and is listed with 18 atoms in its primitive cell. On its own mesh of k-points, that structure's gap is 1.1 eV in r²SCAN+U (a full calculation may find another magnetic order, and a gap that differs by about 1 eV).", "The CoO in the mixture lies 4 meV per atom below its usual form, which is in space group Fm-3m (COD 1533087).", "Occupations of the d shells' natural orbitals, out of 1 for each spin, with U = 2.3 eV on Co: Co4, majority 1.00, 0.99 × 2, 0.97, 0.89 and minority 0.99 × 2, 0.18, 0.14, 0.08; Co2, majority 1.00 × 3, 0.99, 0.98 and minority 1.00, 0.41, 0.23, 0.21, 0.20; Co3, majority 1.00 × 2, 0.99, 0.98, 0.89 and minority 0.99, 0.98, 0.18, 0.14, 0.08; Co1, majority 1.00, 0.99 × 2, 0.96, 0.90 and minority 0.99 × 2, 0.22, 0.10, 0.09.", "The electrons with a U may settle in several states, and this is the lowest that a search found in this cell. The orbitals with a U have less symmetry than the starting structure, and the atoms were free to follow.", "Its electrons could fill whole bands, but these overlap the next by at least 1.57 eV.", "The crystal comes out as a metal with its U, which suits insulators: a U favours moments, and an order of charges or orbitals that would open a gap can be missed."]}, "run_times": {"relaxation_and_ground_state": ["r²SCAN+U single point, 3 runs (18 atoms, spin-polarised): from 48 s to 2.5 min (both of those: 24 k-points, light settings) on 4 vCPUs, summing to 4.3 min.", "r²SCAN+U single point, 45 runs: from 16 s (18 atoms, 108 k-points, light settings) to 26 min (36 atoms, 72 k-points, spin-polarised, light settings) on 16 vCPUs, summing to 3.7 h.", "r²SCAN+U single point (36 atoms, 72 k-points, spin-polarised, light settings): 10 min on 32 vCPUs (Intel Xeon).", "r²SCAN+U search for the lowest filling of the orbitals, 3 runs (18 atoms, 12 k-points, spin-polarised, light settings): 1.7 to 11 min each on 4 vCPUs, summing to 23 min.", "r²SCAN+U relaxation, with its SCF unconverged, 5 runs (spin-polarised): from 7.2 min (36 atoms, 90 k-points) to 20 min (18 atoms, 200 k-points, 8 steps) on 16 vCPUs, summing to 64 min.", "r²SCAN+U relaxation, 4 runs (spin-polarised): from 25 min (18 atoms, 400 k-points, 6 steps) to 1.7 h (18 atoms, 200 k-points, 25 steps) on 16 vCPUs (AMD EPYC), summing to 3.3 h.", "r²SCAN+U relaxation, 3 runs (18 atoms, spin-polarised): from 33 min (400 k-points, 8 steps) to 40 min (180 k-points, 17 steps) on 32 vCPUs (AMD EPYC), summing to 1.8 h.", "r²SCAN+U single point, with its SCF unconverged (36 atoms, 72 k-points, spin-polarised, light settings): 13 min on 16 vCPUs (AMD EPYC).", "r²SCAN+U relaxation, unconverged (36 atoms, 90 k-points, spin-polarised, 30 steps): 2.6 h on 32 vCPUs (AMD EPYC).", "r²SCAN+U single point with band energies (18 atoms, 400 k-points, bands at 436 k-points, spin-polarised): 7.8 min on 16 vCPUs (AMD EPYC).", "Together these used 282 vCPU-hours."]}}